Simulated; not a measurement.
{"formula": "Rb3ErF6", "space_group": "Fm-3m", "property": "band gap", "method": {"name": "HSE06, without phonons or spin–orbit coupling", "program": "our DFT code"}, "notes": ["Real 4f levels can lie within the gap, and absorb light below it.", "The remaining notes are on the crystal's structure and ground state.", "Er is calculated as trivalent, with its 4f electrons held in the core, so their moment and levels are left out. Its PAW file is pslibrary's, regenerated with an added f projector that was set by agreement with VASP."], "structure": {"cell": {"a": 9.51}, "sites": [["Rb", "4a", 0, 0, 0], ["Rb", "8c", 0.25, 0.25, 0.25], ["Er", "4b", 0.5, 0.5, 0.5], ["F", "24e", 0.2759, 0, 0]], "relaxed_in": "r²SCAN", "starting_structure": "a calculated one from the Materials Project"}, "values": {"band_gap_eV": 7.88, "gap_type": "indirect, but nearly direct", "valence_top_at": "W", "conduction_bottom_at": "Γ", "least_direct_gap_eV": 7.89, "least_direct_gap_at": "Γ"}, "ground_state": {"method": "r²SCAN", "program": "our DFT code", "energy_above_hull_meV_per_atom": 57, "band_gap_eV": 6.66, "magnetic_order_without_4f_moments": "none"}, "notes_on_the_results": {"notes": ["The remaining notes are on the crystal's structure and ground state.", "Another structure of this formula, one from Alexandria in space group P2_1/c, lies 52 meV per atom below the crystal."], "on_the_method": {"known_error": "In our tests on 19 halides to which it gave over 6 eV, HSE06 was 2 eV narrower than the measured gap on average."}}, "run_times": {"this_property": ["Our DFT code, HSE06 single point with band energies, 2 runs (10 atoms, 3×3×3 k-mesh): 9 s (bands at 1 k-point) and 17 s (bands at 3 k-points) on 16 vCPUs (AMD EPYC)."]}}